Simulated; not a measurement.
{"formula": "AgAu3Zn6", "space_group": "P2_1/m", "property": "Bader charges", "method": {"name": "r²SCAN, with Bader's analysis of the density", "program": "our DFT code", "known_error": "In our tests on over 100 crystals, our DFT code's and VASP's mean charges of an element differed by 0.01 e in the median, and by about 0.3 e at most, in perchlorates, where our DFT code's match a calculation with all the electrons."}, "notes": ["Sites are numbered by element in the order of the structure's list, and are given only where an element's atoms differ by 0.05 e or more.", "A Bader charge is not an oxidation state: in a salt it's usually smaller, and in an alloy it also counts how the atoms share the space.", "Our own script averages the atoms' charges, and gives any maximum of the density on a bond between two like atoms of a non-metal or metalloid to those atoms.", "Electrons between the atoms, as in an electride, count as an atom's unless the density has a maximum there.", "The values leave out spin–orbit coupling."], "values": {"mean_charges_e": {"Ag": -0.19, "Au": -0.72, "Zn": 0.39}, "charges_of_unlike_sites_e": {"Au1": -0.7, "Au2": -0.83, "Au3": -0.63, "Zn1": 0.51, "Zn2": 0.36, "Zn3": 0.31, "Zn4": 0.4, "Zn5": 0.39, "Zn6": 0.38}, "mean_basin_volumes_Å3": {"Ag": 17.1, "Au": 20.3, "Zn": 12.6}}, "structure": {"cell": {"a": 7.479, "b": 4.483, "c": 9.713, "beta": 109.62}, "sites": [["Ag", "2e", 0.111, 0.25, 0.0689], ["Au", "2e", 0.3231, 0.25, 0.8716], ["Au", "2e", 0.6941, 0.25, 0.4734], ["Au", "2e", 0.9184, 0.25, 0.2767], ["Zn", "2e", 0.1067, 0.25, 0.5691], ["Zn", "2e", 0.3042, 0.25, 0.3664], ["Zn", "2e", 0.5036, 0.25, 0.6691], ["Zn", "2e", 0.5052, 0.25, 0.175], ["Zn", "2e", 0.7055, 0.25, 0.9709], ["Zn", "2e", 0.903, 0.25, 0.7682]], "relaxed_in": "r²SCAN", "starting_structure": "a calculated one from the Alexandria database"}, "ground_state": {"method": "r²SCAN", "program": "our DFT code", "energy_above_hull_meV_per_atom": 24, "magnetic_order": "none"}, "run_times": {"this_property": ["Our DFT code, r²SCAN single point with Bader charges (20 atoms, 280 k-points): 42 s on 16 vCPUs (Intel Xeon)."]}}